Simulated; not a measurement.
{"formula": "Hf2Bi", "space_group": "C2/m", "property": "orbital make-up of the electronic states", "method": {"name": "r²SCAN, with Löwdin's projections of the states", "program": "our DFT code", "known_error": "In our tests on 61 crystals, our DFT code and VASP agreed within 0.05 eV on a centre and 1 point on a share nine times in ten, but another choice of orbitals often changes a share by 10 to 60% of itself, and typically moves a centre by 0.1 eV, or by 0.3 for an early metal's d and 0.7 for a metal's p."}, "notes": ["Our DFT code projects the states on free atoms' orbitals, made orthogonal by Löwdin's method, and our own script averages over energy, so counts and shares are approximate.", "A shell's centre is the mean energy of the middle 80% of its filled states, over all its element's atoms, and its marks are the means around their 10% and 90% points. Its count includes its share of the bonds, so a formally empty shell has one too.", "Energies are from the Fermi level, and states are counted down to −17 eV. A shell may have gaps between its marks, so its centre is a mean and needn't be a level. Weight in a distant band can pull a mark far out, and the centre too.", "Densities of states are of both spins, and are converged to about 5%, except beside narrow peaks and in dips. Those at the Fermi level are averaged over about 0.1 eV, so beside a steep edge they take in its tail.", "The rest of the states lies in shells that aren't named, such as most elements' outer s, or in no orbital, as between the atoms. Most metals' empty p shells aren't projected on, so their neighbours' counts and shares take in part of that weight.", "These states are calculated without spin–orbit coupling, which would split Bi 6p and Hf 5d."], "caution": "The crystal's structure or ground state is in some doubt; see the notes after the results.", "values": {"filled_shells": {"Hf 5d": {"electrons_per_atom": 3.1, "centre_eV": -2.0, "lower_mark_eV": -5.4, "upper_mark_eV": -0.7}, "Bi 6s": {"electrons_per_atom": 1.6, "centre_eV": -11.87, "lower_mark_eV": -12.9, "upper_mark_eV": -7.9}, "Bi 6p": {"electrons_per_atom": 3.5, "centre_eV": -3.63, "lower_mark_eV": -5.8, "upper_mark_eV": -1.5}}, "states_at_the_fermi_level_per_eV_per_atom": 0.39, "mean_states_per_eV_per_atom_in_ranges_from_the_fermi_level": {"−1.5 to 0 eV": 0.71, "−0.3 to 0 eV": 0.3, "0 to 0.3 eV": 0.58, "0 to 1.5 eV": 0.85}, "shares_at_the_fermi_level_percent": {"Hf 5d": 86, "Bi 6p": 6, "Bi 6s": 2, "the rest": 6}, "states_at_the_fermi_level_per_eV_per_atom_of_its_element": {"Hf 5d": 0.51, "Bi 6s": 0.023, "Bi 6p": 0.073}}, "structure": {"cell": {"a": 10.91, "b": 3.846, "c": 7.365, "beta": 114.24}, "sites": [["Hf", "4i", 0.0191, 0, 0.2752], ["Hf", "4i", 0.3495, 0, 0.9485], ["Bi", "4i", 0.3294, 0, 0.3648]], "relaxed_in": "r²SCAN", "starting_structure": "a calculated one from the Materials Project"}, "ground_state": {"method": "r²SCAN", "program": "our DFT code", "energy_above_hull_meV_per_atom": 0, "magnetic_order": "none"}, "notes_on_the_results": {"notes": ["Within 1.5 eV of the Fermi level the density of states, per eV and atom and averaged over about 0.1 eV, is highest (1.37) at −1.35 eV. It stays above half of that from −2.23 to −0.78 eV, which reaches beyond those 1.5 eV. Within 1.5 eV of the Fermi level it is lowest (0.25) at −0.50 eV.", "The remaining notes are on the crystal's structure and ground state.", "Learned potentials relaxed some other structures of this formula and put them higher, and DFT didn't calculate them, so one may still be lower."]}, "run_times": {"this_property": ["Our DFT code, r²SCAN single point with density of states (6 atoms, 600 k-points, 3,240-point k-mesh for the density of states): 47 s on 16 vCPUs (AMD EPYC)."]}}